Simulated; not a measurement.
{"formula": "Na2AgAsSe4", "space_group": "I-4", "property": "electric field gradients and quadrupole couplings", "method": {"name": "r²SCAN+rVV10", "program": "dft", "known_error": "In our tests on 74 crystals, 83 quadrupole couplings of various elements lay typically 10% from the measured ones, and within 25% four times in five, though small ones can be far off."}, "notes": ["The gradients are for atoms at rest. Vzz is the tensor's principal value of largest size. A coupling is the size of eQVzz/h, for the isotope's tabulated quadrupole moment Q (Stone, IAEA, INDC(NDS)-0833, 2021). A site's number counts its element's sites in the structure's order.", "The remaining notes are on the crystal's structure and ground state.", "r²SCAN+rVV10 puts Cu's and Ag's filled d levels too high, so such a compound's gap is typically 0.6 to 1.1 eV too narrow, and can close."], "caution": "The crystal's structure or ground state is in some doubt; see the notes after the results.", "values": {"sites": {"Na1": {"Vzz_1e21_V_per_m2": 1.41, "asymmetry": 0.0, "isotope": "23Na", "quadrupole_coupling_size_MHz": 3.54, "highest_NQR_line_MHz": 1.77}, "Na2": {"Vzz_1e21_V_per_m2": -0.59, "asymmetry": 0.0, "isotope": "23Na", "quadrupole_coupling_size_MHz": 1.48, "highest_NQR_line_MHz": 0.74}, "Ag": {"Vzz_1e21_V_per_m2": 12.8, "asymmetry": 0.0}, "As": {"Vzz_1e21_V_per_m2": 0.98, "asymmetry": 0.0, "Vzz_axis": "along c", "isotope": "75As", "quadrupole_coupling_size_MHz": 7.37, "highest_NQR_line_MHz": 3.69}, "Se": {"Vzz_1e21_V_per_m2": 49.2, "asymmetry": 0.23}}}, "structure": {"cell": {"a": 7.428, "c": 7.485}, "sites": [["Na", "2a", 0, 0, 0], ["Na", "2c", 0, 0.5, 0.25], ["Ag", "2b", 0, 0, 0.5], ["As", "2d", 0, 0.5, 0.75], ["Se", "8g", 0.1707, 0.3042, 0.5737]], "relaxed_in": "r²SCAN+rVV10", "starting_structure": "a calculated one from the Alexandria database"}, "ground_state": {"method": "r²SCAN+rVV10", "program": "dft", "energy_above_hull_meV_per_atom": 45, "magnetic_order": "none"}, "notes_on_the_results": {"notes": ["By Löwdin's projections, As's p orbital along the axis of Vzz holds 0.96 electrons, and the two across it 0.96 each on average. These counts move charge from anions to cations, so they compare only between sites with like neighbours, and to about 0.03 electron. In our tests an imbalance of under 0.2 electron followed the gradient poorly.", "The remaining notes are on the crystal's structure and ground state.", "The crystal's relaxation moved far from the starting structure."]}, "run_times": {"this_property": ["r²SCAN+rVV10 single point with electric field gradients (8 atoms, 192 k-points): 40 s on 4 vCPUs (Intel Xeon).", "r²SCAN+rVV10 single point (8 atoms, 192 k-points): 52 s on 4 vCPUs (Intel Xeon).", "Together these used 6.1 vCPU-minutes."]}}